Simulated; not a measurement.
{"series": "Mo(PF3)2* → Mo(PF3)* + PF3*, on the clean faces of conductors", "what_changes": "the face", "about": "These values are gathered from the members' own records, and the series may have further members that aren't given here. A pair of members is compared in the methods that have both. The methods disagree on it if two put it in opposite orders, each by more than any stated margin, and it's otherwise too close to tell if one is within that margin. Signs are counted likewise. A percentage is null where the mean size is within the margin. Agreement between methods doesn't show that they're right.", "quantities": [{"quantity": "the reaction's energy, in eV", "methods_and_checks": ["Plane-wave PAW DFT. rev-vdW-DF2 made the structures and vibrations, from starts that learned potentials proposed, and r²SCAN+rVV10, optB88-vdW and RPBE are single points on those structures. optB88-vdW is close kin to rev-vdW-DF2, so their agreement shows little, and RPBE has no dispersion, so it binds large fragments too weakly. A star marks what is adsorbed. Each fragment is alone in its cell on a clean face, where a film that grows is crowded and rough. Energies are electronic, with no zero-point energy unless they say so. Against 9 binding energies of H, O and small molecules on Ru, Rh and Ir, derived from measurements, the mean absolute error was 0.33 eV (29% of the mean size) in rev-vdW-DF2, 0.49 (43%) in r²SCAN+rVV10, 0.33 (29%) in optB88-vdW and 0.29 (25%) in RPBE. In rev-vdW-DF2, all of them were too strong. RPBE's error is mostly that of NH₃ and two alkanes, which it binds too weakly or not at all. In rev-vdW-DF2, 7 differences between them of over 0.2 eV (0.61 on average) were 25% off, and 100% had the right sign. So rev-vdW-DF2 missed our pass mark (0.2 eV and 25%, with differences under 50% off and 85% right in sign). Trends between faces are barely tested. No measured case had a halogen, a precursor or a large ligand, or was on Mo or a compound. In all 26 whole reactions that were checked against tabulated enthalpies (of metal halides, carbonyls and RuO₄), all four methods put the way from the gaseous precursor to the film too far uphill, by a mean 1.6 to 1.9 eV a molecule (47% to 57% of the mean size). Their spread doesn't show this error, and how it's shared among the steps is unknown."], "members": [{"member": "Mo(110)", "rev-vdW-DF2": 0.39, "r²SCAN+rVV10": 0.46, "optB88-vdW": 0.37, "RPBE": 0.34}, {"member": "Mo₃Si(110)", "rev-vdW-DF2": 0.06, "r²SCAN+rVV10": 0.17, "optB88-vdW": 0.07, "RPBE": -0.04}, {"member": "Mo₅Si₃(110)", "note": "Mo(PF3)* has a ligand that touches its Mo only by another atom than the usual P, which is 3.36 Å away.", "rev-vdW-DF2": 0.35, "r²SCAN+rVV10": 0.28, "optB88-vdW": 0.39, "RPBE": 0.58}, {"member": "hexagonal MoSi₂(10-11)", "rev-vdW-DF2": 0.46, "r²SCAN+rVV10": 0.47, "optB88-vdW": 0.48, "RPBE": 0.53}, {"member": "tetragonal MoSi₂(110)", "note": "Mo(PF3)2* has a ligand that touches its Mo only by another atom than the usual P, which is 3.63 Å away. Mo(PF3)* has a ligand that touches its Mo only by another atom than the usual P, which is 3.73 Å away.", "rev-vdW-DF2": -0.29, "r²SCAN+rVV10": -0.28, "optB88-vdW": -0.21, "RPBE": -0.21}, {"member": "tetragonal MoSi₂(112)", "rev-vdW-DF2": 1.3, "r²SCAN+rVV10": 1.39, "optB88-vdW": 1.31, "RPBE": 1.33}, {"member": "β-Mo₂N(001)", "rev-vdW-DF2": 0.4, "r²SCAN+rVV10": 0.55, "optB88-vdW": 0.45, "RPBE": 0.19}], "agreement": {"margin": 0.05, "all methods but RPBE": {"on_each_member's_sign": {"agree": 7, "disagree": 0}, "on_each_pair's_order": {"agree": 16, "disagree": 1, "too_close_to_tell": 4}}, "all methods": {"on_each_member's_sign": {"agree": 6, "disagree": 0, "too_close_to_tell": 1}, "on_each_pair's_order": {"agree": 15, "disagree": 4, "too_close_to_tell": 2}}, "r²SCAN+rVV10 against rev-vdW-DF2": {"on_each_member's_sign": {"agree": 7, "disagree": 0}, "on_each_pair's_order": {"agree": 16, "disagree": 1, "too_close_to_tell": 4}, "mean_difference": 0.0529, "mean_absolute_difference_as_percent_of_the_mean_size": 15.7, "mean_absolute_difference_in_changes_between_members_as_percent_of_their_mean_size": 16.7}, "optB88-vdW against rev-vdW-DF2": {"on_each_member's_sign": {"agree": 7, "disagree": 0}, "on_each_pair's_order": {"agree": 17, "disagree": 0, "too_close_to_tell": 4}, "mean_difference": 0.0271, "mean_absolute_difference_as_percent_of_the_mean_size": 7.1, "mean_absolute_difference_in_changes_between_members_as_percent_of_their_mean_size": 7.3}, "RPBE against rev-vdW-DF2": {"on_each_member's_sign": {"agree": 6, "disagree": 0, "too_close_to_tell": 1}, "on_each_pair's_order": {"agree": 17, "disagree": 0, "too_close_to_tell": 4}, "mean_difference": 0.00714, "mean_absolute_difference_as_percent_of_the_mean_size": 23.7, "mean_absolute_difference_in_changes_between_members_as_percent_of_their_mean_size": 32.0}}}, {"quantity": "the barrier, as the rise from the reactants to the highest of them, the top and the products, in eV", "methods_and_checks": ["Plane-wave PAW DFT. rev-vdW-DF2 made the structures and vibrations, from starts that learned potentials proposed, and r²SCAN+rVV10, optB88-vdW and RPBE are single points on those structures. optB88-vdW is close kin to rev-vdW-DF2, so their agreement shows little, and RPBE has no dispersion, so it binds large fragments too weakly. A star marks what is adsorbed. Each fragment is alone in its cell on a clean face, where a film that grows is crowded and rough. Energies are electronic, with no zero-point energy unless they say so. Against 15 barriers of small molecules on Ru, Rh, Ir and NiAl, derived from measurements (three are those of functionals that match molecular beams, one of them RPBE), the mean absolute error was 0.41 eV (46% of the mean size) in rev-vdW-DF2, 0.50 (55%) in r²SCAN+rVV10, 0.35 (39%) in optB88-vdW and 0.16 (18%) in RPBE. On average rev-vdW-DF2 put the 7 from the gas 0.56 eV (77%) too low, the 5 splittings on the surface 0.29 eV (31%) too low and the 3 recombinations 0.28 eV (22%) too high. In rev-vdW-DF2, 29 differences between them of over 0.2 eV (0.87 on average) were 58% off, and 86% had the right sign. So rev-vdW-DF2 missed our pass mark (0.2 eV and 25%, with differences under 50% off and 85% right in sign). RPBE met it. Trends between faces are barely tested. No measured case had a halogen, a precursor or a large ligand, or was on Mo or a silicide. In all 26 whole reactions that were checked against tabulated enthalpies (of metal halides, carbonyls and RuO₄), all four methods put the way from the gaseous precursor to the film too far uphill, by a mean 1.6 to 1.9 eV a molecule (47% to 57% of the mean size). Their spread doesn't show this error, and how it's shared among the steps is unknown."], "members": [{"member": "Mo(110)", "note": "On the lowest proposed path DFT couldn't converge this step's saddle, so the barrier is only an estimate, which may be too high or too low.", "rev-vdW-DF2": 0.41, "r²SCAN+rVV10": 0.46, "optB88-vdW": 0.38, "RPBE": 0.42}, {"member": "Mo₃Si(110)", "rev-vdW-DF2": 1.13, "r²SCAN+rVV10": 1.36, "optB88-vdW": 1.08, "RPBE": 1.08}, {"member": "Mo₅Si₃(110)", "note": "Mo(PF3)* has a ligand that touches its Mo only by another atom than the usual P, which is 3.36 Å away. ", "r²SCAN+rVV10": 1.92, "optB88-vdW": 1.73, "RPBE": 1.84}, {"member": "hexagonal MoSi₂(10-11)", "note": "On the lowest proposed path DFT couldn't converge this step's saddle, so the barrier is only an estimate, which may be too high or too low.", "rev-vdW-DF2": 1.36, "r²SCAN+rVV10": 1.55, "optB88-vdW": 1.3, "RPBE": 1.36}, {"member": "tetragonal MoSi₂(110)", "note": "In DFT a rough band between a minimum of the reactants and one of the products showed no saddle above both, so the top is the highest minimum on it. Mo(PF3)2* has a ligand that touches its Mo only by another atom than the usual P, which is 3.63 Å away. Mo(PF3)* has a ligand that touches its Mo only by another atom than the usual P, which is 3.73 Å away.", "rev-vdW-DF2": 0.13, "r²SCAN+rVV10": 0.15, "optB88-vdW": 0.17, "RPBE": 0.08}, {"member": "tetragonal MoSi₂(112)", "rev-vdW-DF2": 1.4, "r²SCAN+rVV10": 1.6, "optB88-vdW": 1.37, "RPBE": 1.33}, {"member": "β-Mo₂N(001)", "note": "On the lowest proposed path DFT found no saddle, and its start relaxed straight to the products. ", "rev-vdW-DF2": 0.78, "r²SCAN+rVV10": 0.93, "optB88-vdW": 0.78, "RPBE": 0.59}]}]}